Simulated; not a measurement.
{"formula": "Na3TiIr3S8", "space_group": "R-3m", "property": "Bader charges", "method": {"name": "r²SCAN, with Bader's analysis of the density", "program": "our DFT code", "known_error": "In our tests on over 100 crystals, our DFT code's and VASP's mean charges of an element differed by 0.01 e in the median, and by about 0.3 e at most, in perchlorates, where our DFT code's match a calculation with all the electrons."}, "notes": ["Sites are numbered by element in the order of the structure's list, and are given only where an element's atoms differ by 0.05 e or more.", "A Bader charge is not an oxidation state: in a salt it's usually smaller, and in an alloy it also counts how the atoms share the space.", "Our own script averages the atoms' charges, and gives any maximum of the density on a bond between two like atoms of a non-metal or metalloid to those atoms.", "The values leave out spin–orbit coupling."], "caution": "The crystal's structure or ground state is in some doubt; see the notes after the results.", "values": {"mean_charges_e": {"Na": 0.86, "Ti": 1.9, "Ir": 0.62, "S": -0.79}, "charges_of_unlike_sites_e": {"S1": -0.7, "S2": -0.83}, "mean_basin_volumes_Å3": {"Na": 9.4, "Ti": 9.1, "Ir": 15.8, "S": 25.0}}, "structure": {"cell": {"a": 7.112, "c": 19.48}, "sites": [["Na", "9d", 0.5, 0, 0.5], ["Ti", "3a", 0, 0, 0], ["Ir", "9e", 0.5, 0, 0], ["S", "6c", 0, 0, 0.2717], ["S", "18h", 0.1626, 0.8374, 0.6002]], "relaxed_in": "r²SCAN", "starting_structure": "a calculated one from the Alexandria database"}, "ground_state": {"method": "r²SCAN", "program": "our DFT code", "energy_above_hull_meV_per_atom": 58, "magnetic_order": "none"}, "notes_on_the_results": {"notes": ["The remaining notes are on the crystal's structure and ground state.", "In r²SCAN, a gap as narrow as this crystal's is often half the real one, or less."]}, "run_times": {"this_property": ["Our DFT code, r²SCAN single point with Bader charges (15 atoms, 162 k-points): 30 s on 4 vCPUs (Intel Xeon)."]}}